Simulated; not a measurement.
{"material": "amorphous SiO₂/largely crystalline HfO₂ with an oxide layer of 75% Zr and 25% La", "family": "dipole layers between amorphous silica and largely crystalline hafnia", "design": {"dopant": "La", "codopant": "Zr", "share": 75}, "added_cations_1e14_per_cm2": {"La": 1.81, "Zr": 5.44}, "method": "Learned potentials made this structure. NEP89 quenched the two films, and PET-MAD relaxed them, and then, with every mass set to 25 u, melted the middle of the stack at 5000 K, held it at 3200 K for 4.5 ps, cooled it to 1400 K in 9 ps and then to 100 K, and relaxed it. r²SCAN at 500 eV (PAW, Γ point, dipole correction) then relaxed it for up to 12 steps, towards 0.12 eV/Å. Atoms tagged 0 stayed where the potentials put them, and those tagged 2 moved as one body. The undoped stacks' and crystalline oxides' values were calculated beforehand in the DFT code, with the same PAW files. A threshold shift is the vacuum step of a blank, which is the same stack with a layer of HfO₂, less this stack's.", "check_against_measurements": "This method missed its check: for six elements, differences between mean shifts were 0.32 V off, where 0.25 was allowed and predicting no change gives 0.44. That supports a large change's direction, and not its size. The other quantities are unchecked. No measured shift was compared for Zr.", "limits": "There is no silicon channel, gate metal or fixed charge, and the layer was put at the interface by hand. The potentials have no explicit long-range electrostatics. PET-MAD's energies favour large dipoles more than r²SCAN's do, so it probably exaggerates differences between layers. The slab's free faces can set its gap. The melt's height is fixed by an assumed volume for each oxide, which the added thickness mostly repeats.", "note": "This is one small glass. Its step scatters from glass to glass by 0.6 to 1.2 V, depending on the layer, so only the mean of many is a prediction. A state's shares are as the DFT code divides it among the atoms, and another division would give other shares.", "zero_of_the_shifts": "The blank only adds HfO₂ to HfO₂, which should shift nothing, yet its vacuum step lies 0.26 ± 0.05 V from that of the stack with no layer, for an unknown cause. So the zero of these shifts is unsure by about that much, and those from the blank were mostly more negative than the measured ones. This layer's mean shift is negative from the blank and positive from the stack with no layer, so the calculation doesn't show which way it moves a threshold.", "threshold_shift_of_all_cells_V": {"mean": -0.254, "standard_error": 0.067, "cells": 128, "mean_from_the_stack_with_no_layer": 0.01}, "r2SCAN": {"vacuum_step_hafnia_less_silica_eV": -2.1, "slab_gap_eV": 3.938, "highest_filled_state_shares": {"Si": 0.01, "O": 0.94, "Hf": 0.01, "Zr": 0.03, "La": 0.02}, "lowest_empty_state_shares": {"Si": 0.0, "O": 0.41, "Hf": 0.43, "Zr": 0.1, "La": 0.05}, "threshold_shift_V": 0.627, "largest_force_left_eV_per_angstrom": 0.081, "dopants": {"La": {"effective_coordination_number": 4.36, "oxygen_bond_angstrom": 2.374, "share_of_its_oxygens_on_Si": 0.44, "share_of_its_oxygens_on_Hf": 0.44}, "Zr": {"effective_coordination_number": 5.09, "oxygen_bond_angstrom": 2.082, "share_of_its_oxygens_on_Si": 0.23, "share_of_its_oxygens_on_Hf": 0.62}}, "Si_O_Si_bridges": 43, "oxygens_on_one_Si": 10, "O_O_bonds": 0}, "structure_from_the_learned_potentials": {"cell_angstrom": [10.5, 10.5, 29.0], "elements": "Si Si O O O O O Si O O Si O O O Si O O O Si O O Si Si O O O O Si O O O O Si O Si O Si O Si O O O O O Si O Si Si Si O O Si Si O O O O O O Si O O O O O Si O Si Si O Si O O O O Hf O Hf Hf Hf O O O O O O Hf Hf Hf O O O Hf Hf Hf O O O O O Hf O O O O Hf Hf O O Hf O Hf O O O Hf Hf O O O Hf Hf O O Hf O Hf Hf O Hf O Hf O O O O O O O O O O O O Zr O O O O O O Zr O O O La O O O Zr O Zr O La Zr Zr O", "tags": "00011101010000001100100100011011000111101101111110000000010110110001011022212212211211211212211211212222111122221212121212111122212211111111222211111111111111111111111", "positions_angstrom": [[7.484, 8.54, 6.051], [7.099, 0.85, 6.04], [1.597, 6.34, 5.709], [5.184, 2.965, 16.057], [5.439, 4.716, 11.922], [9.877, 1.892, 11.07], [4.735, 9.194, 8.718], [0.819, 9.213, 12.891], [6.748, 2.186, 5.173], [0.378, 10.005, 11.547], [2.865, 2.581, 6.176], [6.34, 3.605, 7.284], [8.898, 7.745, 6.098], [1.711, 3.65, 5.739], [1.023, 4.974, 6.35], [5.766, 0.5, 6.939], [3.637, 6.515, 11.194], [8.041, 4.013, 11.963], [5.43, 6.338, 5.815], [4.28, 2.982, 5.536], [6.368, 2.51, 10.775], [6.027, 9.98, 8.19], [9.657, 0.68, 7.87], [10.168, 4.443, 9.815], [5.428, 6.012, 7.43], [2.886, 7.628, 7.666], [1.308, 4.886, 7.952], [3.883, 4.917, 11.459], [1.224, 6.421, 10.262], [9.919, 5.189, 6.159], [6.473, 0.331, 9.477], [8.462, 1.858, 13.753], [6.574, 5.019, 8.067], [10.076, 2.051, 8.664], [5.82, 3.424, 5.743], [1.672, 2.642, 10.06], [5.549, 1.158, 10.535], [2.882, 4.462, 12.642], [2.296, 7.394, 10.976], [6.456, 7.503, 5.385], [4.077, 1.496, 9.94], [10.009, 4.066, 13.882], [7.07, 8.876, 7.599], [1.667, 7.916, 12.356], [6.671, 4.051, 11.096], [6.703, 4.829, 9.659], [8.529, 3.532, 13.475], [1.797, 0.192, 15.299], [9.637, 0.262, 10.835], [3.097, 2.569, 7.775], [2.08, 8.963, 5.58], [1.762, 10.338, 6.41], [2.645, 7.499, 6.061], [8.332, 1.097, 7.06], [2.472, 10.2, 7.854], [7.482, 9.965, 5.239], [10.321, 6.966, 8.109], [2.587, 8.682, 10.055], [4.007, 6.961, 5.372], [0.46, 5.704, 9.071], [1.879, 10.105, 13.784], [2.395, 1.121, 5.655], [9.521, 10.272, 9.243], [3.741, 4.115, 10.018], [0.201, 0.15, 6.739], [9.241, 6.435, 6.988], [7.943, 5.784, 7.679], [0.073, 2.846, 9.939], [3.154, 8.936, 8.588], [8.314, 10.333, 11.636], [3.14, 2.722, 9.404], [5.884, 4.93, 5.087], [5.57, 4.25, 21.897], [5.572, 7.751, 21.89], [8.097, 0.757, 22.091], [0.018, 7.749, 19.806], [8.094, 7.755, 22.088], [4.313, 0.75, 23.474], [5.296, 0.73, 19.75], [9.563, 4.253, 23.486], [2.843, 7.747, 22.081], [5.22, 6.41, 15.48], [6.694, 6.034, 20.159], [0.323, 0.763, 21.892], [9.403, 6.062, 20.043], [1.416, 5.974, 20.218], [4.315, 4.248, 23.479], [7.988, 2.594, 18.497], [2.561, 9.493, 18.479], [5.603, 2.502, 23.854], [0.251, 0.653, 15.614], [0.319, 4.251, 21.903], [9.563, 7.754, 23.475], [7.953, 6.069, 18.502], [10.498, 4.292, 19.806], [3.164, 2.496, 23.908], [1.442, 9.465, 20.199], [1.333, 4.095, 18.294], [0.355, 9.505, 23.837], [1.411, 0.773, 18.346], [1.732, 9.501, 22.37], [0.321, 7.749, 21.892], [2.847, 0.754, 22.083], [3.164, 9.498, 23.895], [9.405, 9.545, 19.97], [0.007, 0.773, 19.79], [6.328, 4.646, 15.929], [8.051, 2.647, 16.484], [8.414, 6.009, 23.907], [9.567, 0.755, 23.477], [5.574, 0.761, 21.895], [1.728, 2.501, 22.382], [7.689, 6.275, 16.406], [5.603, 9.502, 23.841], [9.056, 4.345, 18.323], [6.979, 6.003, 22.379], [2.657, 2.472, 18.708], [8.095, 4.254, 22.1], [4.134, 9.49, 19.85], [3.165, 6.004, 23.905], [5.262, 7.769, 19.724], [6.982, 9.505, 22.378], [1.438, 2.485, 20.296], [2.834, 5.653, 16.53], [7.951, 9.547, 18.5], [6.679, 2.537, 20.129], [4.312, 7.748, 23.469], [1.727, 5.998, 22.382], [8.416, 9.504, 23.906], [5.296, 4.234, 19.776], [0.354, 6.005, 23.853], [6.979, 2.505, 22.384], [6.682, 9.559, 20.192], [9.427, 2.502, 19.992], [4.198, 6.028, 19.941], [3.907, 0.797, 18.077], [1.261, 7.734, 18.207], [6.934, 8.62, 13.859], [3.747, 7.706, 18.024], [9.084, 0.809, 18.128], [8.416, 2.503, 23.913], [5.603, 6.002, 23.846], [0.355, 2.5, 23.856], [2.844, 4.25, 22.097], [4.983, 1.04, 16.202], [10.097, 8.831, 13.872], [2.087, 9.378, 16.339], [3.016, 1.233, 15.52], [6.492, 0.754, 18.065], [4.152, 2.404, 20.106], [6.54, 4.389, 18.094], [2.674, 5.829, 18.522], [4.864, 9.105, 15.926], [8.206, 9.442, 16.375], [7.352, 4.227, 14.378], [10.359, 8.079, 15.961], [3.852, 4.104, 18.373], [9.13, 7.789, 18.217], [6.549, 7.919, 18.166], [3.408, 7.474, 15.896], [1.678, 7.042, 14.892], [8.693, 1.017, 15.686], [6.622, 0.614, 15.046], [1.619, 4.709, 14.412], [7.024, 10.446, 13.086], [6.58, 8.079, 15.705], [5.47, 0.379, 11.959]]}, "structure_after_r2SCAN": {"cell_angstrom": [10.5, 10.5, 29.0], "elements": "Si Si O O O O O Si O O Si O O O Si O O O Si O O Si Si O O O O Si O O O O Si O Si O Si O Si O O O O O Si O Si Si Si O O Si Si O O O O O O Si O O O O O Si O Si Si O Si O O O O Hf O Hf Hf Hf O O O O O O Hf Hf Hf O O O Hf Hf Hf O O O O O Hf O O O O Hf Hf O O Hf O Hf O O O Hf Hf O O O Hf Hf O O Hf O Hf Hf O Hf O Hf O O O O O O O O O O O O Zr O O O O O O Zr O O O La O O O Zr O Zr O La Zr Zr O", "tags": "00011101010000001100100100011011000111101101111110000000010110110001011022212212211211211212211211212222111122221212121212111122212211111111222211111111111111111111111", "positions_angstrom": [[7.484, 8.54, 6.051], [7.099, 0.85, 6.04], [1.597, 6.34, 5.709], [5.009, 3.047, 15.97], [5.389, 4.745, 11.91], [9.848, 1.918, 11.065], [4.735, 9.194, 8.718], [0.736, 9.214, 12.813], [6.748, 2.186, 5.173], [0.337, 10.02, 11.474], [2.865, 2.581, 6.176], [6.34, 3.605, 7.284], [8.898, 7.745, 6.098], [1.711, 3.65, 5.739], [1.023, 4.974, 6.35], [5.766, 0.5, 6.939], [3.643, 6.569, 11.173], [8.0, 4.066, 11.92], [5.43, 6.338, 5.815], [4.28, 2.982, 5.536], [6.306, 2.488, 10.891], [6.027, 9.98, 8.19], [9.657, 0.68, 7.87], [10.147, 4.456, 9.804], [5.428, 6.012, 7.43], [2.886, 7.628, 7.666], [1.308, 4.886, 7.952], [3.849, 4.962, 11.418], [1.236, 6.413, 10.244], [9.919, 5.189, 6.159], [6.456, 0.374, 9.454], [8.361, 1.944, 13.727], [6.574, 5.019, 8.067], [10.076, 2.051, 8.664], [5.82, 3.424, 5.743], [1.653, 2.671, 10.063], [5.498, 1.156, 10.514], [2.814, 4.522, 12.573], [2.283, 7.413, 10.948], [6.456, 7.503, 5.385], [4.042, 1.525, 9.926], [9.877, 4.163, 13.876], [7.07, 8.876, 7.599], [1.614, 7.926, 12.314], [6.61, 4.053, 11.093], [6.661, 4.795, 9.649], [8.422, 3.604, 13.442], [1.609, 0.27, 15.225], [9.588, 0.297, 10.808], [3.097, 2.569, 7.775], [2.08, 8.963, 5.58], [1.762, 10.338, 6.41], [2.645, 7.499, 6.061], [8.332, 1.097, 7.06], [2.472, 10.2, 7.854], [7.482, 9.965, 5.239], [10.321, 6.966, 8.109], [2.567, 8.712, 10.05], [4.007, 6.961, 5.372], [0.452, 5.706, 9.062], [1.737, 10.14, 13.735], [2.395, 1.121, 5.655], [9.474, 10.278, 9.23], [3.716, 4.156, 9.982], [0.201, 0.15, 6.739], [9.241, 6.435, 6.988], [7.943, 5.784, 7.679], [0.055, 2.862, 9.933], [3.154, 8.936, 8.588], [8.257, 10.391, 11.61], [3.115, 2.753, 9.393], [5.884, 4.93, 5.087], [5.288, 4.373, 21.782], [5.291, 7.873, 21.776], [7.816, 0.88, 21.977], [-0.219, 7.865, 19.69], [7.813, 7.878, 21.974], [4.032, 0.873, 23.36], [5.05, 0.848, 19.629], [9.282, 4.376, 23.372], [2.562, 7.87, 21.967], [5.034, 6.491, 15.388], [6.434, 6.158, 20.056], [0.041, 0.886, 21.778], [9.151, 6.179, 19.945], [1.161, 6.094, 20.107], [4.033, 4.371, 23.365], [7.747, 2.725, 18.4], [2.337, 9.612, 18.394], [5.322, 2.625, 23.74], [0.038, 0.646, 15.528], [0.037, 4.373, 21.789], [9.282, 7.876, 23.36], [7.719, 6.188, 18.411], [10.261, 4.41, 19.688], [2.882, 2.619, 23.794], [1.186, 9.585, 20.096], [1.104, 4.221, 18.185], [0.073, 9.628, 23.723], [1.174, 0.881, 18.244], [1.45, 9.624, 22.255], [0.04, 7.872, 21.778], [2.566, 0.876, 21.969], [2.883, 9.621, 23.781], [9.156, 9.666, 19.866], [-0.242, 0.894, 19.671], [6.154, 4.723, 15.822], [7.836, 2.777, 16.397], [8.132, 6.131, 23.793], [9.285, 0.877, 23.363], [5.292, 0.883, 21.78], [1.446, 2.623, 22.268], [7.499, 6.356, 16.322], [5.321, 9.624, 23.727], [8.83, 4.467, 18.216], [6.698, 6.126, 22.265], [2.42, 2.586, 18.591], [7.813, 4.376, 21.986], [3.888, 9.609, 19.766], [2.883, 6.126, 23.791], [5.01, 7.882, 19.602], [6.7, 9.628, 22.264], [1.182, 2.612, 20.176], [2.638, 5.767, 16.433], [7.717, 9.657, 18.4], [6.419, 2.648, 20.021], [4.03, 7.871, 23.355], [1.445, 6.12, 22.268], [8.134, 9.627, 23.792], [5.041, 4.353, 19.659], [0.072, 6.128, 23.739], [6.698, 2.627, 22.27], [6.43, 9.679, 20.079], [9.174, 2.623, 19.887], [3.943, 6.143, 19.834], [3.678, 0.903, 17.974], [1.043, 7.852, 18.106], [6.847, 8.658, 13.799], [3.542, 7.832, 17.937], [8.847, 0.929, 18.027], [8.134, 2.626, 23.799], [5.321, 6.125, 23.732], [0.074, 2.623, 23.742], [2.562, 4.372, 21.982], [4.786, 1.126, 16.088], [9.963, 8.824, 13.722], [1.931, 9.486, 16.274], [2.794, 1.347, 15.446], [6.258, 0.863, 17.946], [3.892, 2.513, 19.998], [6.313, 4.503, 18.004], [2.439, 5.944, 18.406], [4.691, 9.201, 15.802], [7.992, 9.553, 16.287], [7.207, 4.299, 14.295], [10.158, 8.22, 15.842], [3.62, 4.215, 18.263], [8.899, 7.904, 18.124], [6.325, 8.02, 18.058], [3.234, 7.606, 15.805], [1.517, 7.202, 14.823], [8.48, 1.123, 15.634], [6.439, 0.722, 14.933], [1.485, 4.859, 14.291], [6.916, 10.473, 13.009], [6.397, 8.133, 15.613], [5.357, 0.287, 11.882]]}, "run_times": ["melt and quench of 2 cells with the learned potential PET-MAD, 64 runs (167 atoms): 2,457 to 5,868 s each on 4 vCPUs (AMD EPYC, Intel Xeon).", "r²SCAN relaxation, 128 runs (167 atoms): 83 to 925 s each on 16 vCPUs (AMD EPYC, Intel Xeon).", "HSE06 single point, 4 runs (167 atoms): 431 to 597 s each on 16 vCPUs (AMD EPYC)."]}